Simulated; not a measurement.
{"formula": "Fe3Si", "space_group": "Fm-3m", "property": "relaxed structure and ground state", "method": {"name": "BLYP", "program": "dft", "in_general": "The crystal is relaxed with density functional theory in a plane-wave PAW code, using BLYP, a GGA functional, with spin. DFT starts from a learned potential's guess (PET-MAD or PET-OMat) where that lies near the starting structure, and from the starting structure too where the guess goes far. A few collinear magnetic orders are tried wherever a moment survives, and the relaxation keeps the starting symmetry unless such an order lowers it. All this is at 0 K, for perfectly ordered crystals, without zero-point energy, spin–orbit coupling, a Hubbard U or long-range dispersion forces."}, "structure": {"cell": {"a": 5.681}, "sites": [["Fe", "4a", 0, 0, 0], ["Fe", "8c", 0.25, 0.25, 0.25], ["Si", "4b", 0.5, 0.5, 0.5]], "relaxed_in": "BLYP", "starting_structure": "a measured one from the Crystallography Open Database", "before_relaxation": {"space_group": "Fm-3m", "cell": {"a": 5.662}, "sites": [["Fe", "4a", 0, 0, 0], ["Fe", "8c", 0.25, 0.25, 0.25], ["Si", "4b", 0.5, 0.5, 0.5]]}}, "values": {"volume_Å3_per_atom": 11.46, "density_g_per_cm3": 7.09, "formation_energy_eV_per_atom": -0.145, "band_gap_eV": 0.0, "magnetic_order": "ferromagnetic", "net_spin_moment_μB_per_formula_unit": 5.09, "largest_atomic_spin_moment_μB": 2.53}, "measured": ["Measured at an unlisted temperature: a = 5.662 Å (Buschow et al., Journal of Magnetism and Magnetic Materials, 1983; COD 9015475). The relaxed volume is 1.0% larger."], "notes_on_the_results": {"notes": ["Relaxed Fe₃Si: space group Fm-3m, 4 atoms in the primitive cell, 11.46 Å³ per atom, 7.09 g/cm³", "Neighbours: Fe1 has 8 Fe at 2.46 Å and 6 Si at 2.84 Å. Fe2 has 4 Si at 2.46 Å and 10 Fe (4 at 2.46 and 6 at 2.84 Å). Si has 14 Fe (8 at 2.46 and 6 at 2.84 Å).", "Formation energy: −0.145 eV per atom, from ferromagnetic bcc Fe (space group Im-3m) and Si (space group Fd-3m).", "Magnetism: ferromagnetic, with a net moment of 5.09 μB per formula unit (μ₀M = 1.293 T). The moments within atomic spheres, whose radii are about 0.4 of each atom's shortest bond and so grow with it, are Fe1 2.53, Fe2 1.36, Si −0.07 μB.", "This is the lowest state found from 14 collinear starts. On the structure relaxed from parallel spins, rougher runs with fewer k-points give the states these energies in meV per Fe, by the share of pairs that are opposed: parallel, 0; 1/4 of Fe1–Fe2 at 2.46 Å, half of Fe2–Fe2 at 2.84 Å and half of Fe1–Fe1 at 4.02 Å, +48; 1/4 of Fe1–Fe2 at 2.46 Å, 1/3 of Fe2–Fe2 at 2.84 Å and half of Fe1–Fe1 at 4.02 Å, +59. With each relaxed and with the full k-points, the best other state lies 47 meV per Fe higher. The list leaves out further states, from +108 up.", "Band gap (BLYP): none, so it is a metal. The density of states at the Fermi level, averaged over about 0.1 eV, is 0.66 per eV per atom. Its spin polarisation is 34%, in favour of the minority spin."]}, "run_times": {"this_calculation": ["BLYP single point, 18 runs: from 1 s (4 atoms, 9×9×9 k-mesh, light settings) to 54 s (8 atoms, 432 k-points, spin-polarised, light settings) on 4 vCPUs, summing to 3.6 min.", "BLYP single point (16 atoms, 490 k-points, spin-polarised): 14 s on 16 vCPUs (AMD EPYC).", "BLYP relaxation, 2 runs (4 atoms, spin-polarised): 21 s (1,024 k-points, 5 steps) and 55 s (17×17×17 k-mesh, 4 steps) on 4 vCPUs (Intel Xeon).", "BLYP relaxation, 2 runs (spin-polarised): 13 s (8 atoms, 500 k-points, 6 steps) and 70 s (16 atoms, 210 k-points, 7 steps) on 16 vCPUs.", "BLYP single point with band energies (4 atoms, 17×17×17 k-mesh, bands at 145 k-points, spin-polarised): 10 s on 4 vCPUs (AMD EPYC).", "Together these used 46 vCPU-minutes."]}}